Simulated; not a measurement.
{"formula": "AgCdInS3", "space_group": "Cm", "property": "core-level shift in X-ray photoemission", "of": {"line": "In 3d", "reference": "indium, in space group 139"}, "method": {"name": "r²SCAN without spin–orbit coupling, with a core electron taken out of one atom in a supercell of 36 atoms, and the valence electrons relaxed (ΔSCF). Our own script subtracts the reference crystal's result", "program": "VASP 6.6.1, with our DFT code and pydefect 0.10.1 for a charged supercell's images", "known_error": "In our tests on 31 lines of mostly covalent crystals with a gap and no oxygen or halogen, it missed the measured shifts by 0.3 eV on average, usually too high, and by about 0.9 in diamond, AlN and ZnS, while in ionic oxides most shifts were about 1 eV too high."}, "notes": ["The hole leaves the supercell charged. The screening part includes a correction of +0.33 eV for its periodic images, with the electrons' permittivity of 6.3 to 6.4 that our DFT code gives in r²SCAN.", "Counted from the valence band's top, as the known error's measurements of such crystals are too, a shift tells as much of that top as of the atom's charge. Counted from the Fermi level, as most spectra are, the line would lie higher by up to that top's real distance from the conduction band. The top is r²SCAN's, whose error differs between kinds of state, so a small shift between two crystals with unlike tops may be the functional's.", "A positive shift is a higher binding energy than the reference's. The initial-state part is from the level's depth in the ground state, and the screening part is positive where the hole is screened less well than in the reference. Satellites, vibrations and surfaces are left out.", "The level's depth is from the crystal's own cell, and the screening part from two runs of the supercell with the same settings, with the hole and without. There the hole's atom is a species of its own, and the others may have softer PAW files.", "The reference was calculated at its measured structure.", "The remaining notes are on the crystal's structure and ground state.", "r²SCAN+rVV10 puts Cu's and Ag's filled d levels too high, so such a compound's gap is typically 0.6 to 1.1 eV too narrow, and can close."], "values": {"binding_energy_from_the_valence_band_top_eV": 444.58, "binding_energy_shift_eV": 0.68, "initial_state_part_eV": -0.25, "screening_part_eV": 0.92, "counted_from": "the valence band's top", "reference_counted_from": "the Fermi level"}, "structure": {"cell": {"a": 13.647, "b": 4.076, "c": 5.87, "beta": 115.59}, "sites": [["Ag", "2a", 0, 0, 0], ["Cd", "2a", 0.3358, 0, 0.3373], ["In", "2a", 0.6627, 0, 0.6511], ["S", "2a", 0.167, 0, 0.9073], ["S", "2a", 0.5004, 0, 0.2547], ["S", "2a", 0.829, 0, 0.5848]], "relaxed_in": "r²SCAN+rVV10", "starting_structure": "a calculated one, made by putting other elements into a structure from the Materials Project or the Crystallography Open Database and relaxing it with the learned potential PET-OMat"}, "ground_state": {"method": "r²SCAN+rVV10", "program": "our DFT code", "energy_above_hull_meV_per_atom": 20, "magnetic_order": "none"}, "run_times": {"this_property": ["Our DFT code, r²SCAN DFPT permittivity and Born charges with their ground state (6 atoms, 243 k-points, further k-points of its own for the field's response): 45 s on 16 vCPUs (AMD EPYC).", "pydefect, image-charge correction: 2 s on 4 vCPUs (AMD EPYC).", "Its runs, timed or not, include those on its reference."]}}